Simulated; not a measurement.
{"formula": "La2ZnSe4", "space_group": "Fd-3m", "property": "orbital make-up of the electronic states", "method": {"name": "r²SCAN+rVV10, with Löwdin's projections of the states", "program": "our DFT code", "known_error": "In our tests on 61 crystals, our DFT code and VASP agreed within 0.05 eV on a centre and 1 point on a share nine times in ten, but another choice of orbitals often changes a share by 10 to 60% of itself, and typically moves a centre by 0.1 eV, or by 0.3 for an early metal's d and 0.7 for a metal's p."}, "notes": ["Our DFT code projects the states on free atoms' orbitals, made orthogonal by Löwdin's method, and our own script averages over energy, so counts and shares are approximate.", "A shell's centre is the mean energy of the middle 80% of its filled states, over all its element's atoms, and its marks are the means around their 10% and 90% points. Its count includes its share of the bonds, so a formally empty shell has one too.", "In our tests against measurement (in arXiv:1505.05245 and arXiv:2007.11150), r²SCAN put the d states of Zn and Cd 1.6 to 3.2 eV too high.", "The shares of the highest filled and the lowest empty state are means over any states that are degenerate with them. Those within 0.3 eV can differ, since a flatter band nearby can outweigh that state.", "The rest of the states lies in shells that aren't named, such as most elements' outer s, or in no orbital, as between the atoms. Most metals' empty p shells aren't projected on, so their neighbours' counts and shares take in part of that weight.", "The d shell of La is wide enough to take in part of the neighbours' states, so its weight in the filled states can be too high.", "The f shell of La is empty in the free atom, so its count is mixed in from other states, and its weight in the filled states depends much on the projection.", "These states are calculated without spin–orbit coupling, which would split Se 4p."], "caution": "The crystal's structure or ground state is in some doubt; see the notes after the results.", "structure": {"origin_choice": 2, "cell": {"a": 11.884}, "sites": [["La", "16c", 0, 0, 0], ["Zn", "8b", 0.375, 0.375, 0.375], ["Se", "32e", 0.2525, 0.2525, 0.2525]], "relaxed_in": "r²SCAN+rVV10", "starting_structure": "a guess, made by putting other elements into a known structure and scaling its cell"}, "values": {"filled_shells": {"La 5d": {"electrons_per_atom": 1.8, "centre_eV": null, "lower_mark_eV": null, "upper_mark_eV": -0.8}, "La 4f": {"electrons_per_atom": 0.2, "centre_eV": -0.8, "lower_mark_eV": -3.9, "upper_mark_eV": -0.2}, "Zn 3d": {"electrons_per_atom": 10.0, "centre_eV": -6.15, "lower_mark_eV": -6.2, "upper_mark_eV": -6.1}, "Se 4p": {"electrons_per_atom": 4.8, "centre_eV": -1.39, "lower_mark_eV": -3.1, "upper_mark_eV": -0.4}}, "shares_within_0.3_eV_of_the_valence_band_top_percent": {"Se 4p": 88, "La 4f": 6, "La 5d": 4, "the rest": 2}, "shares_within_0.3_eV_of_the_conduction_band_bottom_percent": {"La 5d": 63, "Se 4p": 6, "La 4f": 1, "the rest": 29}, "shares_of_the_highest_filled_state_percent": {"Se 4p": 88, "La 4f": 9, "Zn 3d": 1, "the rest": 2}, "shares_of_the_lowest_empty_state_percent": {"La 5d": 67, "the rest": 33}}, "ground_state": {"method": "r²SCAN+rVV10", "program": "our DFT code", "energy_above_hull_meV_per_atom": 192, "magnetic_order": "none"}, "notes_on_the_results": {"notes": ["Part of La 5d lies far down, among the s bands, which pull its lower mark down to −11.0 eV, and can pull its centre too, which comes out at −2.53 eV, so neither is given as a value.", "Energies are from the valence-band top, and states are counted down to −12 eV, or −17 for La 5d, Zn 3d and Se 4p. A shell may have gaps between its marks, so its centre is a mean and needn't be a level. Weight in a distant band can pull a mark far out, and the centre too.", "The remaining notes are on the crystal's structure and ground state.", "At its size, the gap in r²SCAN+rVV10 is typically 20 to 40% too narrow, by our tests, and can be under half the real one."]}, "run_times": {"this_property": ["Our DFT code, r²SCAN+rVV10 single point with density of states (14 atoms, 5×5×5 k-mesh, 8×8×8 k-mesh for the density of states): 20 s on 16 vCPUs (AMD EPYC)."]}}